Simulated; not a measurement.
{"formula": "AgCO2", "space_group": "P2_1/c", "property": "effective masses", "method": {"name": "r²SCAN without spin–orbit coupling or phonons, as the bare bands' conductivity masses, averaged over each edge's carriers at 300 K", "program": "The DFT code and BoltzTraP2 26.3.1"}, "notes": ["A carrier's mass is the harmonic mean over directions.", "The distance to the next band is the least at one k-point, among the states within 0.1 eV of the edge.", "Coordinates of k are in the reciprocal axes of the conventional cell.", "The remaining notes are on the crystal's structure and ground state.", "r²SCAN puts Cu's and Ag's filled d levels too high, so such a compound's gap is typically 0.8 to 1.5 eV too narrow, and can close."], "caution": "Some of these results are doubtful; see the notes after them.", "structure": {"cell": {"a": 3.348, "b": 6.308, "c": 9.456, "beta": 103.18}, "sites": [["Ag", "4e", 0.1341, 0.0047, 0.1529], ["C", "4e", 0.4024, 0.6114, 0.0027], ["O", "4e", 0.1561, 0.6724, 0.8891], ["O", "4e", 0.497, 0.2119, 0.3801]], "relaxed_in": "r²SCAN", "starting_structure": "a measured one from the Crystallography Open Database"}, "values": {"electron_mass_mₑ": 3.7, "electron_masses_by_direction_mₑ": {"along b": 2.5, "at 13° from the normal to the bc plane": 4.0, "at 13° from c": 5.8}, "electron_density_of_states_mass_mₑ": 7.1, "effective_density_of_conduction_states_at_300_K_per_cm3": 4.8e+20, "conduction_bottom_at": "near k = (0.11, 0.34, −0.28)", "distance_to_the_next_conduction_band_eV": 0.0, "hole_mass_mₑ": 3.2, "hole_masses_by_direction_mₑ": {"along b": 2.1, "at 19° from the normal to the ab plane": 3.5, "at 19° from a": 5.3}, "hole_density_of_states_mass_mₑ": 10, "effective_density_of_valence_states_at_300_K_per_cm3": 8.3e+20, "valence_top_at": "near k = (0.38, 0, −0.36)", "distance_to_the_next_valence_band_eV": 0.0}, "ground_state": {"method": "r²SCAN", "program": "dft", "energy_above_hull_meV_per_atom": 186, "magnetic_order": "none"}, "notes_on_the_results": {"on_the_method": {"known_error": "We have no test on bands as narrow as its electrons' and holes', whose masses depend strongly on the functional, and whose real carriers often hop as small polarons."}}, "run_times": {"this_property": ["r²SCAN single point with band energies, 5 runs (16 atoms, 48 k-points): from 9 s (bands at 92 k-points) to 16 s (bands at 320 k-points) on 16 vCPUs (AMD EPYC), summing to 68 s.", "r²SCAN single point with band energies (16 atoms, 48 k-points, bands at 2 k-points): 8 s on 4 vCPUs (AMD EPYC).", "BoltzTraP2, band interpolation and Boltzmann transport (16 atoms, 8 bands, 583 irreducible k-points): 8 s on 4 vCPUs (Intel Xeon).", "Together these used 19 vCPU-minutes."]}}